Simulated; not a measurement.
{"formula": "NaNbO3", "space_group": "R3c", "property": "large polarons", "method": {"name": "r²SCAN, by Fröhlich's model and Feynman's solution of it, from the band masses, the Born charges and the vibrations at Γ", "program": "dft", "known_error": "In our tests on six simple semiconductors and halides, the electrons' coupling lay within 20% of the value that follows from measurements in five (listed by Devreese, arXiv:cond-mat/0004497) and was half of it in CuCl (whose measured phonon we took from memory), and holes, edges of d or f bands and compounds of Pb, Bi or Po weren't tested."}, "notes": ["Masses are in electron masses, at the polar phonons' energy from each band edge, and α is the Fröhlich coupling. The model leaves out short-range forces, which can trap a carrier whatever its α.", "Here k is in the reciprocal vectors of the cell that is given.", "The remaining notes are on the crystal's structure and ground state.", "In a wide-gap oxide of Ti, V, Nb, Ta, Mo or W, the gap in r²SCAN is typically 0 to 15% below the measured edge of absorption, by our tests."], "structure": {"cell": {"a": 5.488, "c": 13.77}, "sites": [["Na", "6a", 0, 0, 0], ["Nb", "6a", 0, 0, 0.2396], ["O", "18b", 0.0988, 0.3366, 0.3066]], "relaxed_in": "r²SCAN", "starting_structure": "a measured one from the Crystallography Open Database"}, "values": {"electron_frohlich_coupling": 2.87, "electron_polaron_binding_meV": 247, "electron_polaron_mass_m_e": 2.9, "hole_frohlich_coupling": null, "hole_polaron_binding_meV": null, "hole_polaron_mass_m_e": null, "mean_longitudinal_polar_phonon_meV": 83}, "ground_state": {"method": "r²SCAN", "program": "dft", "energy_above_hull_meV_per_atom": 0, "magnetic_order": "none"}, "notes_on_the_results": {"notes": ["ε∞ is 4.77 and ε₀ is 39.2, and 1/ε∞ − 1/ε₀, as a mean over directions, is 0.184. The longitudinal polar modes that screen most lie between 51 and 106 meV.", "Electrons, at Γ: the conductivity mass is 1.5, and α uses ⟨√m⟩² = 1.4, over 2 bands. Summed over the polar modes, α is 2.87, and with a mean phonon of 83 meV the length √(ħ/2mω) is 5.7 Å. That is only a few atomic spacings, so the model's values are rough, and the carrier may well trap itself and hop. The polaron is bound by 247 meV, and its mass is 2.9. The bands' mixing, which is left out, would make the polaron heavier. By direction and band, the masses run from about 0.52 to 4.6 or more, so one mass stands for them only roughly.", "Holes, at Γ: the conductivity mass is 3.8, and α uses ⟨√m⟩² = 4.4, over 2 bands. Summed over the polar modes, α is 5.10, and with a mean phonon of 83 meV the length √(ħ/2mω) is 3.2 Å. The polaron is bound by 455 meV, and its mass is 18. The bands' mixing, which is left out, would make the polaron heavier. By direction and band, the masses run from about 1.8 to 18 or more, so one mass stands for them only roughly. So heavy a carrier, with so short a length, may really be a small polaron, which this model doesn't describe. None of these numbers for the holes counts as a value, since in r²SCAN another valley at the zone-boundary point k = (0, 0.5, 1), or a flat stretch of the band, lies within 0.05 eV of their edge, and the model leaves that out."]}, "run_times": {"this_property": ["r²SCAN DFPT Γ-point phonons, permittivity and Born charges with their ground state (10 atoms, 108 k-points, further k-points of its own for the field's response): 39 s on 4 vCPUs (Intel Xeon 6975P-C).", "r²SCAN single point with band energies, 3 runs (10 atoms, 108 k-points): from 5 s (bands at 6 k-points) to 9 s (bands at 56 k-points) on 4 vCPUs (AMD EPYC), summing to 20 s.", "Together these used 3.9 vCPU-minutes."]}}